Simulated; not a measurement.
{"formula": "BaV2O4(SeO3)2·H2O", "space_group": "P2_1/c", "property": "spin–orbit splittings at the band edges", "method": {"name": "r²SCAN with spin–orbit coupling", "program": "dft", "known_error": "In our tests on 11 semiconductors with no atom heavier than tellurium, r²SCAN's split-off energies were typically 5% under the measured ones (in Carrier and Wei, arXiv:cond-mat/0403409), while its gaps are usually too narrow, and its spin splittings have had only one test against measurement (Sakano et al., arXiv:1205.3005)."}, "notes": ["The bands, and so the gap, were made self-consistent with spin–orbit coupling, with no atom moved.", "The crystal has an inversion, which with time reversal keeps every level twofold, so no band's spins are split.", "Coordinates of k are in the reciprocal axes of the conventional cell.", "The remaining notes are on the crystal's structure and ground state.", "The gap in r²SCAN is typically 20 to 30% too narrow, by our tests."], "structure": {"cell": {"a": 10.981, "b": 5.071, "c": 17.965, "beta": 91.75}, "sites": [["Ba", "4e", 0.1698, 0.2144, 0.4533], ["V", "4e", 0.0475, 0.2313, 0.1928], ["V", "4e", 0.4566, 0.2345, 0.8142], ["H", "4e", 0.4012, 0.1455, 0.0745], ["H", "4e", 0.4113, 0.0496, 0.5689], ["Se", "4e", 0.1563, 0.7609, 0.6081], ["Se", "4e", 0.2706, 0.7495, 0.8067], ["O", "4e", 0.0327, 0.5453, 0.6187], ["O", "4e", 0.0286, 0.5568, 0.2385], ["O", "4e", 0.0722, 0.0463, 0.5965], ["O", "4e", 0.1454, 0.6978, 0.8547], ["O", "4e", 0.1891, 0.1795, 0.2132], ["O", "4e", 0.1868, 0.7055, 0.5195], ["O", "4e", 0.3173, 0.0429, 0.8497], ["O", "4e", 0.365, 0.5289, 0.8543], ["O", "4e", 0.3663, 0.2005, 0.5499], ["O", "4e", 0.4423, 0.6934, 0.6209], ["O", "4e", 0.4791, 0.517, 0.2494]], "relaxed_in": "r²SCAN", "starting_structure": "a calculated one from the Materials Project"}, "values": {"r²SCAN_gap_without_the_coupling_eV": 1.68, "r²SCAN_gap_with_the_coupling_eV": 1.68, "valence_top_at": "near k = (0, 0.42, 0)", "conduction_bottom_at": "zone-boundary point k = (0.5, 0, 0)", "valence_spin_splitting_meV": 0, "valence_spin_splitting_coefficient_α_eV_Å": 0, "conduction_spin_splitting_meV": 0, "conduction_spin_splitting_coefficient_α_eV_Å": 0}, "ground_state": {"method": "r²SCAN", "program": "dft", "energy_above_hull_meV_per_atom": 0, "magnetic_order": "none"}, "notes_on_the_results": {"notes": ["Without the coupling, neither edge is a threefold level that lies clear of the other bands, so no split-off energy is given."]}, "run_times": {"this_property": ["r²SCAN+SOC single point with band energies (72 atoms, 12 k-points, with a search for the band edges over many further k-points): 72 s on 16 vCPUs (AMD EPYC)."]}}